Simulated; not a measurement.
{"formula": "La2Fe2C2N", "space_group": "C2/m", "property": "Bader charges", "method": {"name": "r²SCAN, with Bader's analysis of the density", "program": "our DFT code", "known_error": "In our tests on over 100 crystals, our DFT code's and VASP's mean charges of an element differed by 0.01 e in the median, and by about 0.3 e at most, in perchlorates, where our DFT code's match a calculation with all the electrons."}, "notes": ["A Bader charge is not an oxidation state: in a salt it's usually smaller, and in an alloy it also counts how the atoms share the space.", "Our own script averages the atoms' charges, and gives any maximum of the density on a bond between two like atoms of a non-metal or metalloid to those atoms.", "Electrons between the atoms, as in an electride, count as an atom's unless the density has a maximum there.", "The remaining notes are on the crystal's structure and ground state.", "A non-collinear magnetic order, of which none was calculated, may be lower.", "r²SCAN can give a metal moments that are too large, or that the real one lacks, and can choose the wrong order.", "r²SCAN puts the magnetic metals Cr, Fe and Co too low in energy beside many of their compounds, so this crystal's energy above the hull may be too high."], "caution": "The crystal's structure or ground state is in some doubt; see the notes after the results.", "structure": {"cell": {"a": 10.496, "b": 3.498, "c": 6.445, "beta": 122.42}, "sites": [["La", "4i", 0.4358, 0, 0.6731], ["Fe", "4i", 0.2031, 0, 0.0822], ["C", "4i", 0.1973, 0, 0.7622], ["N", "2a", 0, 0, 0]], "relaxed_in": "r²SCAN", "starting_structure": "a calculated one from the Alexandria database"}, "values": {"mean_charges_e": {"La": 1.58, "Fe": 0.76, "C": -1.54, "N": -1.6}, "mean_basin_volumes_Å3": {"La": 19.6, "Fe": 10.2, "C": 14.3, "N": 11.6}}, "ground_state": {"method": "r²SCAN", "program": "our DFT code", "energy_above_hull_meV_per_atom": 196, "magnetic_order": "antiferromagnetic"}, "notes_on_the_results": {"notes": ["The remaining notes are on the crystal's structure and ground state.", "In its magnetic order, a distortion strains the crystal by up to 1.1% and shifts atoms by up to 0.04 Å, which is averaged out in the structure that is given."]}, "run_times": {"this_property": ["Our DFT code, r²SCAN single point with Bader charges (14 atoms, 640 k-points, spin-polarised): 95 s on 16 vCPUs (Intel Xeon)."]}}